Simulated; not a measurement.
{"formula": "BaTi2O5", "space_group": "C2", "property": "quasiparticle band gap", "method": {"name": "G₀W₀ from r²SCAN with the DFT code's correction for the incomplete basis, without phonons or spin–orbit coupling, but for the values that name the coupling", "program": "The DFT code, with the basis correction from", "known_error": "In our tests on 28 compounds of Ti, V or Cr, G₀W₀ from r²SCAN with the basis correction and the self-energy's diagonal alone missed 9 measured band gaps by 0.3 eV on average (by 6% in the median) and by 0.9 at worst, and was too wide in 7 and too narrow in 2. It lay from 0.27 eV below to 2.61 eV above the 19 measured optical gaps, which excitons can lower, and differed from them by 32% in the median. Spin–orbit coupling was included in 24 of those tests."}, "notes": ["For the gap with spin–orbit coupling, each band edge is moved as the coupling moves it in r²SCAN.", "Excitons absorb light below this gap: by some tens of meV in a covalent semiconductor, by up to several tenths of an eV in an oxide, and by 1 to 4 eV where molecular ions or separate groups, such as NO₂⁻ or VO₄³⁻, hold them.", "Coordinates of k are in the reciprocal axes of the conventional cell."], "values": {"band_gap_eV": 3.91, "gap_type": "indirect", "valence_top_at": "zone-boundary point k = (0.5, 0.5, −0.5)", "conduction_bottom_at": "zone-boundary point k = (1, 0, −0.5)", "least_direct_gap_eV": 4.48, "least_direct_gap_at": "zone-boundary point k = (1, 0, −0.5)", "numerical_error_eV": 0.25, "quasiparticle_weight_at_valence_top": 0.74, "quasiparticle_weight_at_conduction_bottom": 0.76, "gap_between_the_same_states_in_r²SCAN_eV": 2.57, "gap_between_the_same_states_with_bare_exchange_eV": 14.5, "band_gap_with_spin_orbit_eV": 3.91, "least_direct_gap_with_spin_orbit_eV": 4.48}, "measured": ["Measured: band gap 3.4 eV (single crystal, optical absorption edge).", "Measured: optical gap 3.4 eV (roughly, at an unstated temperature, from the optical absorption edge, on a single crystal)."], "structure": {"cell": {"a": 16.902, "b": 3.926, "c": 9.475, "beta": 102.98}, "sites": [["Ba", "2a", 0, 0, 0], ["Ba", "4c", 0.1317, 0.9979, 0.4836], ["Ti", "4c", 0.0387, 0.4714, 0.7095], ["Ti", "4c", 0.1665, 0.5054, 0.1955], ["Ti", "4c", 0.2064, 0.5098, 0.8729], ["O", "2b", 0, 0.51, 0.5], ["O", "4c", 0.035, 0.0162, 0.7093], ["O", "4c", 0.0577, 0.5111, 0.2111], ["O", "4c", 0.1084, 0.5051, 0.9263], ["O", "4c", 0.1525, 0.5059, 0.6858], ["O", "4c", 0.1753, 0.0065, 0.1627], ["O", "4c", 0.2109, 0.5032, 0.3776], ["O", "4c", 0.2352, 0.0073, 0.8991]], "relaxed_in": "r²SCAN", "starting_structure": "a measured one from the Crystallography Open Database"}, "ground_state": {"method": "r²SCAN", "program": "dft", "energy_above_hull_meV_per_atom": 5, "band_gap_eV": 2.57, "magnetic_order": "none"}, "notes_on_the_results": {"notes": ["On 24 k-points, with the screening and the empty bands cut off at 100 eV, G₀W₀'s gap is an unconverged 3.97 eV between the final edge states. Extrapolating the mesh, from 10 and 24 points, changes that by 0.00 eV. The DFT code's own correction for the incomplete basis, taken from two further runs on that finer mesh, one without it and one with it and with the program's own choice of bands and screening cutoff, changes it by −0.06 eV. The numerical error is about ±0.25 eV, mostly from the basis. The basis's share of that error isn't measured for this crystal, but is taken as 40% of the correction, and at least 0.25 eV.", "The compact d levels of Ti converge very slowly with the basis in GW, so where they form a band edge, the gap rests on the DFT code's correction for that basis, and may be off by a few tenths of an eV. Its accuracy isn't established for Ti, where the error may be larger.", "Spin–orbit coupling changes r²SCAN's gap by under 0.02 eV.", "As is usual, this G₀W₀ takes only the self-energy's diagonal, and linearises the quasiparticle equation. The weights Z are from the runs without the basis correction.", "The DFT code gives the quasiparticle levels and their correction for the basis, and our own scripts extrapolate them in k-points and interpolate them onto a denser mesh of k-points."]}, "run_times": {"this_property": ["G₀W₀@r²SCAN quasiparticle energies with their ground state (24 atoms, 10 k-points, 792 bands, 100 eV screening cutoff): 6.0 min on 4 vCPUs (Intel Xeon).", "G₀W₀@r²SCAN quasiparticle energies with their ground state (24 atoms, 24 k-points, 792 bands, 100 eV screening cutoff): 3.8 min on 16 vCPUs (AMD EPYC).", "r²SCAN single point with band energies, 2 runs (24 atoms, 36 k-points): 25 s (bands at 1 k-point) and 26 s (bands at 10 k-points) on 4 vCPUs (AMD EPYC).", "G₀W₀@r²SCAN quasiparticle energies without the basis correction, with their ground state (24 atoms, 24 k-points, 792 bands, 100 eV screening cutoff): 6.6 min on 4 vCPUs (Intel Xeon).", "G₀W₀@r²SCAN quasiparticle energies with the basis correction, with their ground state (24 atoms, 24 k-points, 551 bands, 100 eV screening cutoff): 8.2 min on 4 vCPUs (Intel Xeon).", "r²SCAN+SOC single point with band energies (24 atoms, 36 k-points, with a search for the band edges over many further k-points): 48 s on 16 vCPUs (AMD EPYC).", "Together these used 2.7 vCPU-hours."]}}